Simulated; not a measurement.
{"formula": "Y3CuO6", "space_group": "P-1", "property": "point defect", "of": {"defect": "Y on Cu's site"}, "method": {"name": "r²SCAN supercell at one k-point, searched from several starting structures in PBEsol, relaxed in VASP, given its energies by single points in our DFT code, corrected for its size, and set against HSE06's band edges", "program": "VASP 6.6.1 for the supercells' structures, with our DFT code for their energies, our DFT code for the band edges and the permittivity, and pydefect 0.10.1 for the correction", "known_error": "This sort of defect wasn't checked systematically, but donors' levels deeper than 0.1 eV were 0.4 eV from measured ones on average, and anion vacancies' 0.6 eV; formation energies were 0.5 eV off for Schottky and Frenkel pairs, nearly all in halides, and a like calculation of neutral oxygen vacancies was 0.8 eV off. All those tests but the oxygen vacancies' had VASP's energies for the supercells, and not our DFT code's. The cells weren't relaxed again in our DFT code, which would usually change the energies only slightly."}, "notes": ["Charges from +2 to −2 were calculated, in a supercell of 60 atoms whose images lie 9.9 Å apart. There, at one mean-value k-point, away from Γ, VASP relaxed 14 defect structures with PBEsol, and then, with r²SCAN, the best at each charge that the defect held. A relaxation stops, often at its first step in the second functional, once it is predicted to gain under 4 meV more in the first or 8 meV in the second, and that gain is counted. One that runs out of steps may have up to 50 meV left. The size correction (after Kumagai and Oba) uses a static permittivity of 12 to 21 by axis.", "An electron that might trap itself beside it wasn't sought. Only the nearest neighbours are listed, so longer bonds may be left out.", "The remaining notes are on the crystal's structure and ground state.", "In our tests on oxides and fluorides of Cu or Ag that is beyond divalent, the gap in r²SCAN was typically 45 to 65% narrower than HSE06's, which may itself be too wide."], "caution": "Some of these results are doubtful; see the notes after them.", "structure": {"cell": {"a": 3.579, "b": 5.394, "c": 6.826, "alpha": 91.11, "beta": 102.29, "gamma": 91.53}, "sites": [["Y", "1a", 0, 0, 0], ["Y", "2i", 0.3908, 0.468, 0.73], ["Cu", "1b", 0, 0, 0.5], ["O", "2i", 0.1236, 0.8049, 0.302], ["O", "2i", 0.1499, 0.2904, 0.388], ["O", "2i", 0.4798, 0.7428, 0.9788]], "relaxed_in": "r²SCAN", "starting_structure": "a calculated one from the Open Quantum Materials Database"}, "values": {"host_band_gap_eV": 2.26, "stable_charges": null, "transition_levels": null, "formation_energy_with_fermi_level_at_valence_band_top_eV": {"0": 1.09}, "formation_energy_with_fermi_level_in_mid_gap_eV": 1.09, "growth_for_these_energies": {"chemical_potentials_from_elements_at_0_K_eV": {"Y": -9.65, "Cu": -1.82}, "in_equilibrium_with": ["the phases into which the crystal would decompose, in its place", "solid Y₂O₃ from the Materials Project", "solid Y₂O₂(O₂) (structure by analogy)", "solid YCu₂O₄ from the Materials Project"]}}, "ground_state": {"method": "r²SCAN", "program": "our DFT code", "energy_above_hull_meV_per_atom": 20, "magnetic_order": "none"}, "notes_on_the_results": {"notes": ["Aligned by the mean electrostatic potential, HSE06's valence-band top lies 0.73 eV below r²SCAN's, and its conduction-band bottom 0.46 eV above r²SCAN's, whose gap is 1.07 eV with the supercell's settings. Unless it is said below, a deep level stays put while those edges move, so its depth changes by that edge's shift.", "The formation energies and levels are from single points in our DFT code with r²SCAN, at the same k-point, on the structures that VASP relaxed: the perfect cell's and the defect's at charges of +2 and 0, and also as the trapped hole distorts it. The elements' energies are our DFT code's too, as the chemical potentials are. The structures, the spins, the orbitals that decide which states count and the relaxation that follows a capture are VASP's. So are r²SCAN's own gap and band edges above, and the energy by which the perfect crystal traps a carrier, which therefore compares only roughly with the energies here.", "At a charge of 0, it has 6 O at 2.17 to 2.49 Å, where Cu had 4 O at 1.83 to 1.87 Å, and lies 0.7 Å off the site. At a charge of +1 the defect has the localised hole. It is shared by two O, which close from 2.80 to 2.55 Å and hold 38% and 34% of its orbital.", "At a charge of +2 it or the atoms near it can rearrange, but the best such structure that was found misses being stable by 0.34 eV where it comes nearest: it has 6 O at 2.13 to 2.60 Å, where Cu had 4 O at 1.83 to 1.87 Å, and lies 0.9 Å off the site, and two O have formed a bond of 1.54 Å.", "By these energies the crystal can't form from O₂ at 1000 K and 1 bar (−1.10 eV for O), so, of the growths that its competing phases allow, the one that needs the least of that gas is taken, whether or not it is the best. These energies put the crystal 20 meV per atom above its competing phases of other formulas, which is within the functional's error, so it is taken as level with them, which narrows the chemical potentials' range or fixes them.", "The following capture's numbers are only for information, and aren't settled, since the energy of one of its two charges isn't. At a charge of +1 the defect can capture an electron from the conduction-band bottom, which frees 1.56 eV. The atoms then move, by 2.1 amu^½ Å in mass-weighted distance, and give 0.67 eV to phonons, so the emission peaks at 0.89 eV. Of that relaxation, 0.24 eV is the correction for the cell's size, mostly for the ions' polarisation beyond it. The motion and its forces are only those within the cell. By the forces that set off that motion, the phonons' mean energy is 45 meV, and so the Huang–Rhys factor is 15. That makes the band 0.41 eV wide at half its height in the cold, and 0.49 eV at 300 K. The two states' parabolas cross 0.29 eV up, which is the classical barrier to capture without light. Any error in HSE06's gap passes into these energies.", "A hole traps itself beside it by 0.69 eV, and in the perfect crystal by at least 0.58 eV, both by VASP, so the defect hardly binds it, and the energy and levels at a charge of +1 aren't counted.", "These numbers aren't settled, and are only for information. With the Fermi level at the valence-band top, the formation energy came out at 0.73 eV at a charge of +2 and 0.40 eV at +1. A localised carrier's energy is from an orbital of the distorted cell without it, and moves with its band edge from r²SCAN to HSE06. Counted from the valence-band top, the runs put the level (+1/0) at 0.69 eV.", "The supercell's shape and volume were held, and the strain around this Y reaches its images, so the formation energies may be too high or too low.", "With two or more holes, this defect may have a lower structure than the search found, since the atoms around it can then bond or move in more ways than were tried. So the values that this is likeliest to change aren't given, and the others are for the structures that were found."]}, "run_times": {"this_property": ["Our DFT code, r²SCAN single point, 5 runs: from 9 s (10 atoms, 84 k-points) to 39 s (60 atoms, 1 k-point) on 4 vCPUs, summing to 1.9 min.", "Our DFT code, HSE06 single point with band energies (10 atoms, 128 k-points, bands at 1 k-point): 2.6 min on 16 vCPUs (AMD EPYC).", "Our DFT code, r²SCAN single point with band energies, 2 runs (10 atoms, 144 k-points): 10 s (bands at 4 k-points) and 33 s (bands at 16 k-points) on 4 vCPUs.", "Our DFT code, r²SCAN DFPT Γ-point phonons, permittivity and Born charges with their ground state (10 atoms, 192 k-points, further k-points of its own for the field's response): 38 s on 16 vCPUs (Intel Xeon).", "pydefect, finite-size charge corrections, 19 runs: 2 to 5 s each on 4 vCPUs, summing to 56 s.", "Its runs, timed or not, include those on the perfect crystal, and any on an element, but not those behind its hull of competing phases."]}}